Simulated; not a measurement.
{"formula": "CoPt4Cu5", "space_group": "P-1", "property": "plasma frequency and Fermi velocity", "method": {"name": "r²SCAN", "program": "The DFT code and BoltzTraP2 26.3.1", "known_error": "In our tests on 28 metals, its plasma frequencies missed the measured ones by 13% in the median and were mostly too high, most of all in the magnets Fe and FeSn, at 1.7 and 2.6 times the measured."}, "notes": ["BoltzTraP2 interpolated the bands from 6337 irreducible k-points. The sums over the Fermi surface are at 300 K, without spin–orbit coupling. The plasma frequency is Drude's, unscreened. All electrons are taken to have one mean free path λ, which isn't calculated. Correlations that make electrons heavier are left out.", "These are the figures of the magnetic order that is given, and can change much with that order.", "The remaining notes are on the crystal's structure and ground state.", "r²SCAN puts the magnetic metals Cr, Fe and Co too low in energy beside many of their compounds, so one that has been made can seem unstable, most of all where that element is among its competing phases.", "r²SCAN can give a metal moments that are too large, or that the real one lacks, and can choose the wrong order."], "structure": {"cell": {"a": 4.466, "b": 5.244, "c": 6.088, "alpha": 76.49, "beta": 74.01, "gamma": 77.46}, "sites": [["Co", "1a", 0, 0, 0], ["Pt", "2i", 0.1892, 0.2982, 0.6075], ["Pt", "2i", 0.3934, 0.1035, 0.1972], ["Cu", "1c", 0, 0.5, 0], ["Cu", "2i", 0.2057, 0.7921, 0.6044], ["Cu", "2i", 0.4069, 0.5947, 0.1973]], "relaxed_in": "r²SCAN", "starting_structure": "a calculated one from the Alexandria database"}, "values": {"plasma_frequency_eV": 5.02, "rms_fermi_velocity_1e5_m_per_s": 4.92, "resistivity_times_mean_free_path_1e-16_ohm_m2": 11.7, "lowest_plasma_frequency_eV": 4.74, "highest_plasma_frequency_eV": 5.39, "resistivity_times_mean_free_path_along_best_axis_1e-16_ohm_m2": 10.2, "resistivity_times_mean_free_path_along_worst_axis_1e-16_ohm_m2": 12.9, "spin_polarisation_of_current_percent": 49}, "ground_state": {"method": "r²SCAN", "program": "dft", "energy_above_hull_meV_per_atom": 28, "magnetic_order": "ferromagnetic"}, "notes_on_the_results": {"notes": ["The plasma frequency is 5.39 eV at 5° from b, 4.91 at 15° from the normal to the bc plane and 4.74 at 19° from c, with a root mean square of 5.02.", "The resistivity times λ is 10.2 × 10⁻¹⁶ Ω m² at 13° from b, 12.3 at 14° from the normal to the ab plane and 12.9 at 13° from a, with a harmonic mean of 11.7.", "The mean plasma frequency is 4.34 eV for the majority spin and 2.53 eV for the minority spin, which add in squares. In these sums the two spins have 0.18 and 0.34 states per eV and atom, with root-mean-square velocities of 7.19 and 3.07 × 10⁵ m/s. With one relaxation time, the current's spin polarisation is 49%, in favour of the majority spin."]}, "run_times": {"this_property": ["r²SCAN single point with band energies, 28 runs (10 atoms, 672 k-points, spin-polarised): from 60 s (bands at 396 k-points) to 4.0 min (bands at 405 k-points) on 16 vCPUs, summing to 43 min.", "BoltzTraP2, band interpolation and Boltzmann transport, 3 runs (10 atoms): from 28 s (16 bands, 309 irreducible k-points) to 53 s (17 bands, 2,185 irreducible k-points) on 4 vCPUs (AMD EPYC), summing to 1.9 min.", "BoltzTraP2, band interpolation and Boltzmann transport (10 atoms, 17 bands, 6,337 irreducible k-points): 1.7 min on 32 vCPUs (AMD EPYC).", "Together these used 13 vCPU-hours."]}}